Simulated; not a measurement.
{"formula": "Ba2AuIn3Ga4", "space_group": "P-4m2", "property": "Mössbauer parameters", "of": {"nucleus": "197Au"}, "method": {"name": "r²SCAN", "program": "dft", "known_error": "Those of linear gold(I) were 11 to 38% too small, and those of square-planar gold(III) up to 1.9 mm/s off, most of all where the measured one is near zero."}, "notes": ["Spin–orbit coupling is left out, which can move the gradients at and beside Au and In. In our tests it moved some heavy elements' by next to nothing, and Bi's in Bi₂Se₃ by over half.", "The line was fitted to shifts from −1.47 to +2.45 mm/s, so one outside that range may be further off."], "structure": {"cell": {"a": 4.732, "c": 11.31}, "sites": [["Ba", "2g", 0, 0.5, 0.2472], ["Au", "1a", 0, 0, 0], ["In", "1b", 0.5, 0.5, 0], ["In", "2g", 0, 0.5, 0.6319], ["Ga", "1c", 0.5, 0.5, 0.5], ["Ga", "1d", 0, 0, 0.5], ["Ga", "2g", 0, 0.5, 0.8763]], "relaxed_in": "r²SCAN", "starting_structure": "a calculated one from the Alexandria database"}, "values": {"sites": {"Au": {"isomer_shift_mm_per_s": null, "quadrupole_splitting_mm_per_s": -0.73, "Vzz_1e21_V_per_m2": -6.85, "asymmetry": 0, "Vzz_axis": "along c"}}}, "ground_state": {"method": "r²SCAN", "program": "dft", "energy_above_hull_meV_per_atom": 62, "magnetic_order": "none"}, "notes_on_the_results": {"notes": ["The parameters are for atoms at rest. Velocities are for the γ ray of 77.3 keV. The splitting has the sign of eQVzz, for the ground level's tabulated quadrupole moment Q of +547 mb (Stone, IAEA, INDC(NDS)-0833, 2021).", "At Au the isomer shift comes out as +2.95 mm/s.", "By Löwdin's projections in the DFT code, Au's d orbitals hold 9.63 electrons, and dxy + dx²−y² − (dxz + dyz)/2 − dz² is 0.00, with z along the axis of Vzz. These counts move charge from anions to cations, so they compare only between sites with like neighbours, and to about 0.03 electron. A positive imbalance makes Vzz more positive, but uneven p orbitals, which aren't counted, often outweigh it.", "The isomer shift is against a source in Pt, from the density at the nucleus by a straight line that is fitted to the measured shifts of 12 sites. It misses those by nearly a fifth of their range, so the shift isn't given as a value."]}, "run_times": {"this_property": ["r²SCAN single point with electric field gradients (10 atoms, 1,440 k-points): 3.2 min on 4 vCPUs (Intel Xeon).", "r²SCAN single point with electric field gradients on a coarser k-mesh as a check (10 atoms, 726 k-points): 48 s on 4 vCPUs (Intel Xeon).", "r²SCAN single point (10 atoms, 384 k-points): 57 s on 4 vCPUs (AMD EPYC).", "Together these used 20 vCPU-minutes."]}}